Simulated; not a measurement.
{"formula": "Ba3Ag4Sn2", "space_group": "C2/m", "property": "plasma frequency and Fermi velocity", "method": {"name": "r²SCAN", "program": "The DFT code and BoltzTraP2 26.3.1", "known_error": "In our tests on 28 metals, its plasma frequencies missed the measured ones by 13% in the median and were mostly too high, most of all in the magnets Fe and FeSn, at 1.7 and 2.6 times the measured."}, "notes": ["BoltzTraP2 interpolated the bands from 514 irreducible k-points. The sums over the Fermi surface are at 300 K, without spin–orbit coupling. The plasma frequency is Drude's, unscreened. All electrons are taken to have one mean free path λ, which isn't calculated. Correlations that make electrons heavier are left out."], "structure": {"cell": {"a": 12.588, "b": 4.886, "c": 9.57, "beta": 100.43}, "sites": [["Ba", "2a", 0, 0, 0], ["Ba", "4i", 0.3259, 0, 0.3315], ["Ag", "4i", 0.0532, 0, 0.3847], ["Ag", "4i", 0.2805, 0, 0.9429], ["Sn", "4i", 0.398, 0, 0.7177]], "relaxed_in": "r²SCAN", "starting_structure": "a calculated one from the Alexandria database"}, "values": {"plasma_frequency_eV": 2.19, "rms_fermi_velocity_1e5_m_per_s": 3.57, "resistivity_times_mean_free_path_1e-16_ohm_m2": 40.8, "lowest_plasma_frequency_eV": 0.84, "highest_plasma_frequency_eV": 2.83, "resistivity_times_mean_free_path_along_best_axis_1e-16_ohm_m2": 25.6, "resistivity_times_mean_free_path_along_worst_axis_1e-16_ohm_m2": 190}, "ground_state": {"method": "r²SCAN", "program": "dft", "energy_above_hull_meV_per_atom": 55, "magnetic_order": "none"}, "notes_on_the_results": {"notes": ["The plasma frequency is 2.83 eV along b, 2.37 at 20° from [10−1] and 0.84 at 4° from [101], with a root mean square of 2.19. On their own k-mesh, these sums have 0.46 states per eV and atom at the Fermi level.", "The resistivity times λ is 25.6 × 10⁻¹⁶ Ω m² along b, 34.3 at 22° from [10−1] and 190 at 6° from [101], with a harmonic mean of 40.8."]}, "run_times": {"this_property": ["r²SCAN single point with band energies, 5 runs (9 atoms, 192 k-points): from 10 s (bands at 69 k-points) to 31 s (bands at 320 k-points) on 16 vCPUs (AMD EPYC), summing to 1.7 min.", "BoltzTraP2, band interpolation and Boltzmann transport, 3 runs (9 atoms): from 3 s (5 bands, 69 irreducible k-points) to 4 s (6 bands, 514 irreducible k-points) on 4 vCPUs (AMD EPYC), summing to 10 s.", "Together these used 28 vCPU-minutes."]}}